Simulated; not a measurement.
{"material": "amorphous Si₀.₆P₀.₄O₂.₂ on GaN", "family": "amorphous insulators on GaN and silicon carbide", "design": {"channel": "GaN", "host": "Si", "guest": "P", "share": 0.4, "nitrogen": 0}, "what": "one periodic stack of amorphous Si₀.₆P₀.₄O₂.₂ and GaN(0001), with two interfaces", "formula": "Ga120H18N120O86P14Si21", "method": "Quenched from the melt with the learned potential PET-MAD, and partly relaxed in r²SCAN with the channel's inner planes held. The barriers use this stack's line-up, HSE06 edges for the channel, and dielectric-dependent PBE0 edges for the vibrating glass. The channel is two mirrored halves, whose backs are capped with hydrogen and face each other across a gap.", "check_against_measurements": {"summary": "Barriers for holes were compared with 18 photoemission values from three groups, mostly of simple oxides on GaN. A change of insulator within one group's values was 0.63 eV off, against 1.03 eV for predicting no change, but among the metal oxides alone it was hardly better than predicting no change. Barriers for electrons failed the same check (1.6 eV off, no better than no change), and oxynitrides, the interface's own dipole and the other properties are unchecked.", "properties": {"barrier for holes": {"bar": "missed, with an error in a change of 0.63 eV, where 0.5 was allowed and predicting no change gives 1.03", "least_change_taken_as_resolved": "0.65 eV"}}, "failed": {"barrier for electrons": "an error in a change of 1.63 eV, against a bar of 0.50 and 1.60 for predicting no change"}}, "known_limit": "Against 12 measured cases on GaN and SiC, ten of this method's conduction edges were within about 0.8 eV, as often high as low. MgO's was about 3 eV too low, and that of an oxide of Al and Ti 1.5 eV too high. So a change in the barrier for electrons between insulators was no better than predicting none.", "caveats": ["By our own rule, a cell is partly crystallised if its cations' strongest Bragg peak is over half a perfect crystal's. Glassy ones have 0.15 to 0.4 of it, and some lie between.", "The hybrid's gaps of these glasses can miss those of real films by about 2 eV either way. Silica's is 9.9 eV against a measured 8.9 (Afanas'ev and Stesmans, 2000), and MgO's barriers on GaN are 2.3 eV for holes and 0.1 for electrons, against a measured 1.2 and 2.8 (Supardan and colleagues, 2019)."], "against_photoemission": "This very pair wasn't compared. In the check's SiO₂ on GaN, the barrier for holes is within 0.1 eV of the median of 2 series of measurements (whose values span 1.2 eV). This design may miss by another amount.", "quench_ps": 13.8, "partly_crystallised": false, "strongest_bragg_peak_of_the_cations": 0.235, "barriers_ev": {"electrons": 3.545, "holes": 3.06}, "r2scan_gap_at_one_k_point_ev": 0.356, "largest_force_left_ev_angstrom": 0.067, "structure_from_learned_potential": {"lattice_angstrom": [[9.567, 5.524, 0.0], [-9.567, 5.524, 0.0], [0.0, 0.0, 47.102]], "sites_fractional": [["Ga", 0.9986, 0.4971, 0.5951], ["Ga", 0.1668, 0.8371, 0.5957], ["Ga", 0.9999, 0.9975, 0.5966], ["Ga", 0.1628, 0.331, 0.5937], ["Ga", 0.3338, 0.6714, 0.5992], ["Ga", 0.3328, 0.1655, 0.5949], ["Ga", 0.4995, 0.5004, 0.5892], ["Ga", 0.6588, 0.8294, 0.5948], ["Ga", 0.4961, 0.9971, 0.593], ["Ga", 0.6631, 0.33, 0.5974], ["Ga", 0.8259, 0.6602, 0.5988], ["Ga", 0.831, 0.1651, 0.5937], ["N", 0.1649, 0.6678, 0.5833], ["N", 0.33, 1.0, 0.5804], ["N", 0.1642, 0.1641, 0.582], ["N", 0.3316, 0.5014, 0.583], ["N", 0.4941, 0.8282, 0.5804], ["N", 0.4997, 0.3339, 0.5811], ["N", 0.6673, 0.6656, 0.5813], ["N", 0.8313, 0.9957, 0.5831], ["N", 0.6649, 0.1658, 0.5817], ["N", 0.8301, 0.4974, 0.5836], ["N", 0.9929, 0.827, 0.5832], ["N", 0.9978, 0.332, 0.5798], ["Ga", 0.167, 0.6672, 0.5415], ["Ga", 0.3325, 0.9996, 0.5399], ["Ga", 0.1662, 0.1657, 0.5406], ["Ga", 0.3321, 0.5012, 0.5404], ["Ga", 0.4986, 0.8318, 0.5401], ["Ga", 0.5003, 0.3321, 0.5398], ["Ga", 0.6688, 0.6679, 0.54], ["Ga", 0.8335, 0.9993, 0.5409], ["Ga", 0.6665, 0.1669, 0.5405], ["Ga", 0.8327, 0.4999, 0.5416], ["Ga", 0.9987, 0.8319, 0.5414], ["Ga", 0.9994, 0.3335, 0.5396], ["N", 0.0, 0.5, 0.5269], ["N", 0.1667, 0.8333, 0.5269], ["N", 0.0, 0.0, 0.5269], ["N", 0.1667, 0.3333, 0.5269], ["N", 0.3333, 0.6667, 0.5269], ["N", 0.3333, 0.1667, 0.5269], ["N", 0.5, 0.5, 0.5269], ["N", 0.6667, 0.8333, 0.5269], ["N", 0.5, 0.0, 0.5269], ["N", 0.6667, 0.3333, 0.5269], ["N", 0.8333, 0.6667, 0.5269], ["N", 0.8333, 0.1667, 0.5269], ["Ga", 0.0, 0.5, 0.4854], ["Ga", 0.1667, 0.8333, 0.4854], ["Ga", 0.0, 0.0, 0.4854], ["Ga", 0.1667, 0.3333, 0.4854], ["Ga", 0.3333, 0.6667, 0.4854], ["Ga", 0.3333, 0.1667, 0.4854], ["Ga", 0.5, 0.5, 0.4854], ["Ga", 0.6667, 0.8333, 0.4854], ["Ga", 0.5, 0.0, 0.4854], ["Ga", 0.6667, 0.3333, 0.4854], ["Ga", 0.8333, 0.6667, 0.4854], ["Ga", 0.8333, 0.1667, 0.4854], ["N", 0.1667, 0.6667, 0.4718], ["N", 0.3333, 1.0, 0.4718], ["N", 0.1667, 0.1667, 0.4718], ["N", 0.3333, 0.5, 0.4718], ["N", 0.5, 0.8333, 0.4718], ["N", 0.5, 0.3333, 0.4718], ["N", 0.6667, 0.6667, 0.4718], ["N", 0.8333, 1.0, 0.4718], ["N", 0.6667, 0.1667, 0.4718], ["N", 0.8333, 0.5, 0.4718], ["N", 0.0, 0.8333, 0.4718], ["N", 1.0, 0.3333, 0.4718], ["Ga", 0.1667, 0.6667, 0.4303], ["Ga", 0.3333, 1.0, 0.4303], ["Ga", 0.1667, 0.1667, 0.4303], ["Ga", 0.3333, 0.5, 0.4303], ["Ga", 0.5, 0.8333, 0.4303], ["Ga", 0.5, 0.3333, 0.4303], ["Ga", 0.6667, 0.6667, 0.4303], ["Ga", 0.8333, 1.0, 0.4303], ["Ga", 0.6667, 0.1667, 0.4303], ["Ga", 0.8333, 0.5, 0.4303], ["Ga", 0.0, 0.8333, 0.4303], ["Ga", 1.0, 0.3333, 0.4303], ["N", 0.0, 0.5, 0.4167], ["N", 0.1667, 0.8333, 0.4167], ["N", 0.0, 0.0, 0.4167], ["N", 0.1667, 0.3333, 0.4167], ["N", 0.3333, 0.6667, 0.4167], ["N", 0.3333, 0.1667, 0.4167], ["N", 0.5, 0.5, 0.4167], ["N", 0.6667, 0.8333, 0.4167], ["N", 0.5, 0.0, 0.4167], ["N", 0.6667, 0.3333, 0.4167], ["N", 0.8333, 0.6667, 0.4167], ["N", 0.8333, 0.1667, 0.4167], ["Ga", 0.0, 0.5, 0.3751], ["Ga", 0.1667, 0.8333, 0.3751], ["Ga", 0.0, 0.0, 0.3751], ["Ga", 0.1667, 0.3333, 0.3751], ["Ga", 0.3333, 0.6667, 0.3751], ["Ga", 0.3333, 0.1667, 0.3751], ["Ga", 0.5, 0.5, 0.3751], ["Ga", 0.6667, 0.8333, 0.3751], ["Ga", 0.5, 0.0, 0.3751], ["Ga", 0.6667, 0.3333, 0.3751], ["Ga", 0.8333, 0.6667, 0.3751], ["Ga", 0.8333, 0.1667, 0.3751], ["N", 0.1667, 0.6667, 0.3615], ["N", 0.3333, 1.0, 0.3615], ["N", 0.1667, 0.1667, 0.3615], ["N", 0.3333, 0.5, 0.3615], ["N", 0.5, 0.8333, 0.3615], ["N", 0.5, 0.3333, 0.3615], ["N", 0.6667, 0.6667, 0.3615], ["N", 0.8333, 1.0, 0.3615], ["N", 0.6667, 0.1667, 0.3615], ["N", 0.8333, 0.5, 0.3615], ["N", 0.0, 0.8333, 0.3615], ["N", 1.0, 0.3333, 0.3615], ["H", 0.3333, 1.0, 0.3399], ["H", 0.1667, 0.1667, 0.3399], ["H", 0.3333, 0.5, 0.3399], ["H", 0.5, 0.8333, 0.3399], ["H", 0.6667, 0.6667, 0.3399], ["H", 0.6667, 0.1667, 0.3399], ["H", 0.8333, 0.5, 0.3399], ["H", 0.0, 0.8333, 0.3399], ["H", 1.0, 0.3333, 0.3399], ["Ga", 0.9994, 0.496, 0.0032], ["Ga", 0.1623, 0.826, 0.9978], ["Ga", 0.9981, 0.9967, 0.9979], ["Ga", 0.1634, 0.3308, 0.0004], ["Ga", 0.3322, 0.6647, 0.0022], ["Ga", 0.3362, 0.1697, 0.9991], ["Ga", 0.5012, 0.5009, 0.0029], ["Ga", 0.6658, 0.8316, 0.0005], ["Ga", 0.4985, 0.994, 0.9991], ["Ga", 0.6665, 0.334, 0.0005], ["Ga", 0.8372, 0.6634, 0.9985], ["Ga", 0.8349, 0.1664, 0.0005], ["N", 0.1667, 0.6647, 0.0146], ["N", 0.3318, 0.9981, 0.011], ["N", 0.1664, 0.1638, 0.012], ["N", 0.3313, 0.4966, 0.0139], ["N", 0.5002, 0.8321, 0.0151], ["N", 0.4996, 0.3318, 0.0152], ["N", 0.6713, 0.6677, 0.0132], ["N", 0.8328, 0.9982, 0.0129], ["N", 0.664, 0.1636, 0.0121], ["N", 0.8317, 0.4962, 0.0146], ["N", 0.0005, 0.8335, 0.013], ["N", 0.9992, 0.3286, 0.0161], ["Ga", 0.1668, 0.6672, 0.0555], ["Ga", 0.3328, 0.9994, 0.0538], ["Ga", 0.1664, 0.1658, 0.0542], ["Ga", 0.3325, 0.4992, 0.0554], ["Ga", 0.5005, 0.8337, 0.0556], ["Ga", 0.4998, 0.3325, 0.0557], ["Ga", 0.6686, 0.6676, 0.0549], ["Ga", 0.8339, 0.9999, 0.0546], ["Ga", 0.6663, 0.1662, 0.0545], ["Ga", 0.8327, 0.4998, 0.0554], ["Ga", 0.0002, 0.8336, 0.0542], ["Ga", 1.0, 0.3325, 0.0561], ["N", 0.0, 0.5, 0.0687], ["N", 0.1667, 0.8333, 0.0687], ["N", 0.0, 0.0, 0.0687], ["N", 0.1667, 0.3333, 0.0687], ["N", 0.3333, 0.6667, 0.0687], ["N", 0.3333, 0.1667, 0.0687], ["N", 0.5, 0.5, 0.0687], ["N", 0.6667, 0.8333, 0.0687], ["N", 0.5, 0.0, 0.0687], ["N", 0.6667, 0.3333, 0.0687], ["N", 0.8333, 0.6667, 0.0687], ["N", 0.8333, 0.1667, 0.0687], ["Ga", 0.0, 0.5, 0.1103], ["Ga", 0.1667, 0.8333, 0.1103], ["Ga", 0.0, 0.0, 0.1103], ["Ga", 0.1667, 0.3333, 0.1103], ["Ga", 0.3333, 0.6667, 0.1103], ["Ga", 0.3333, 0.1667, 0.1103], ["Ga", 0.5, 0.5, 0.1103], ["Ga", 0.6667, 0.8333, 0.1103], ["Ga", 0.5, 0.0, 0.1103], ["Ga", 0.6667, 0.3333, 0.1103], ["Ga", 0.8333, 0.6667, 0.1103], ["Ga", 0.8333, 0.1667, 0.1103], ["N", 0.1667, 0.6667, 0.1239], ["N", 0.3333, 1.0, 0.1239], ["N", 0.1667, 0.1667, 0.1239], ["N", 0.3333, 0.5, 0.1239], ["N", 0.5, 0.8333, 0.1239], ["N", 0.5, 0.3333, 0.1239], ["N", 0.6667, 0.6667, 0.1239], ["N", 0.8333, 1.0, 0.1239], ["N", 0.6667, 0.1667, 0.1239], ["N", 0.8333, 0.5, 0.1239], ["N", 0.0, 0.8333, 0.1239], ["N", 1.0, 0.3333, 0.1239], ["Ga", 0.1667, 0.6667, 0.1654], ["Ga", 0.3333, 1.0, 0.1654], ["Ga", 0.1667, 0.1667, 0.1654], ["Ga", 0.3333, 0.5, 0.1654], ["Ga", 0.5, 0.8333, 0.1654], ["Ga", 0.5, 0.3333, 0.1654], ["Ga", 0.6667, 0.6667, 0.1654], ["Ga", 0.8333, 1.0, 0.1654], ["Ga", 0.6667, 0.1667, 0.1654], ["Ga", 0.8333, 0.5, 0.1654], ["Ga", 0.0, 0.8333, 0.1654], ["Ga", 1.0, 0.3333, 0.1654], ["N", 0.0, 0.5, 0.179], ["N", 0.1667, 0.8333, 0.179], ["N", 0.0, 0.0, 0.179], ["N", 0.1667, 0.3333, 0.179], ["N", 0.3333, 0.6667, 0.179], ["N", 0.3333, 0.1667, 0.179], ["N", 0.5, 0.5, 0.179], ["N", 0.6667, 0.8333, 0.179], ["N", 0.5, 0.0, 0.179], ["N", 0.6667, 0.3333, 0.179], ["N", 0.8333, 0.6667, 0.179], ["N", 0.8333, 0.1667, 0.179], ["Ga", 0.0, 0.5, 0.2206], ["Ga", 0.1667, 0.8333, 0.2206], ["Ga", 0.0, 0.0, 0.2206], ["Ga", 0.1667, 0.3333, 0.2206], ["Ga", 0.3333, 0.6667, 0.2206], ["Ga", 0.3333, 0.1667, 0.2206], ["Ga", 0.5, 0.5, 0.2206], ["Ga", 0.6667, 0.8333, 0.2206], ["Ga", 0.5, 0.0, 0.2206], ["Ga", 0.6667, 0.3333, 0.2206], ["Ga", 0.8333, 0.6667, 0.2206], ["Ga", 0.8333, 0.1667, 0.2206], ["N", 0.1667, 0.6667, 0.2341], ["N", 0.3333, 1.0, 0.2341], ["N", 0.1667, 0.1667, 0.2341], ["N", 0.3333, 0.5, 0.2341], ["N", 0.5, 0.8333, 0.2341], ["N", 0.5, 0.3333, 0.2341], ["N", 0.6667, 0.6667, 0.2341], ["N", 0.8333, 1.0, 0.2341], ["N", 0.6667, 0.1667, 0.2341], ["N", 0.8333, 0.5, 0.2341], ["N", 0.0, 0.8333, 0.2341], ["N", 1.0, 0.3333, 0.2341], ["H", 0.3333, 1.0, 0.2558], ["H", 0.1667, 0.1667, 0.2558], ["H", 0.3333, 0.5, 0.2558], ["H", 0.5, 0.8333, 0.2558], ["H", 0.6667, 0.6667, 0.2558], ["H", 0.6667, 0.1667, 0.2558], ["H", 0.8333, 0.5, 0.2558], ["H", 0.0, 0.8333, 0.2558], ["H", 1.0, 0.3333, 0.2558], ["P", 0.5676, 0.5242, 0.9002], ["Si", 0.5262, 0.099, 0.8344], ["O", 0.3802, 0.7108, 0.8673], ["O", 0.7398, 0.7868, 0.6752], ["P", 0.2062, 0.0862, 0.8845], ["Si", 0.1639, 0.0293, 0.715], ["O", 0.8246, 0.6752, 0.7549], ["O", 0.3424, 0.8279, 0.6764], ["O", 0.1406, 0.7816, 0.9606], ["Si", 0.4843, 0.231, 0.6529], ["O", 0.7206, 0.2756, 0.6987], ["Si", 0.9988, 0.7021, 0.9414], ["O", 0.6088, 0.8745, 0.849], ["O", 0.1542, 0.0885, 0.915], ["O", 0.0166, 0.4694, 0.8697], ["O", 0.1286, 0.5445, 0.7789], ["O", 0.2265, 0.9149, 0.7211], ["O", 0.493, 0.9491, 0.9599], ["Si", 0.834, 0.8477, 0.8139], ["O", 0.9931, 0.3478, 0.9199], ["P", 0.8715, 0.9828, 0.7265], ["O", 0.0489, 0.353, 0.7266], ["O", 0.3273, 0.2407, 0.8802], ["O", 0.8898, 0.9636, 0.9035], ["O", 0.0193, 0.9872, 0.6361], ["O", 0.4775, 0.1053, 0.6726], ["O", 0.5364, 0.2073, 0.8583], ["O", 0.2819, 0.6322, 0.636], ["O", 0.9681, 0.8958, 0.7951], ["Si", 0.8595, 0.6076, 0.7275], ["O", 0.296, 0.185, 0.7153], ["O", 0.2213, 0.0525, 0.8049], ["O", 0.1242, 0.3214, 0.6319], ["O", 0.78, 0.9651, 0.8094], ["P", 0.4945, 0.8151, 0.9516], ["O", 0.8619, 0.6414, 0.9616], ["O", 0.5202, 0.3847, 0.9191], ["O", 0.5649, 0.4587, 0.8702], ["O", 0.6076, 0.4813, 0.7748], ["Si", 0.9997, 0.9622, 0.9275], ["O", 0.5754, 0.2606, 0.7437], ["O", 0.2207, 0.5779, 0.9099], ["Si", 0.3186, 0.6742, 0.6688], ["O", 0.9929, 0.9764, 0.7105], ["O", 0.9981, 0.8207, 0.9211], ["Si", 0.1165, 0.9575, 0.7802], ["O", 0.9986, 0.4624, 0.9653], ["O", 0.3732, 0.2238, 0.96], ["O", 0.7825, 0.2255, 0.7476], ["O", 0.7943, 0.6047, 0.6973], ["O", 0.1365, 0.0322, 0.751], ["P", 0.2582, 0.6105, 0.763], ["P", 0.7551, 0.598, 0.784], ["O", 0.3677, 0.6832, 0.9635], ["O", 0.6987, 0.6469, 0.9075], ["P", 0.1663, 0.7911, 0.7409], ["O", 0.4261, 0.9363, 0.8442], ["O", 0.627, 0.3059, 0.6348], ["O", 0.0864, 0.0814, 0.8645], ["O", 0.7167, 0.7005, 0.8005], ["Si", 0.3761, 0.6534, 0.8999], ["O", 0.859, 0.1826, 0.6328], ["O", 0.4734, 0.3439, 0.674], ["Si", 0.8131, 0.696, 0.6679], ["O", 0.8485, 0.0904, 0.7076], ["O", 0.4072, 0.7383, 0.8132], ["Si", 0.4603, 0.3015, 0.859], ["O", 0.9811, 0.4465, 0.6334], ["O", 0.7787, 0.6273, 0.6369], ["O", 0.7509, 0.8506, 0.7345], ["O", 0.6006, 0.7701, 0.6302], ["O", 0.0314, 0.678, 0.7273], ["O", 0.1426, 0.8241, 0.7716], ["Si", 0.9076, 0.2073, 0.7336], ["P", 0.9897, 0.3171, 0.6422], ["O", 0.8127, 0.4532, 0.7386], ["Si", 0.0512, 0.5013, 0.9015], ["P", 0.731, 0.0104, 0.8358], ["Si", 0.3763, 0.3347, 0.7], ["O", 0.4045, 0.3021, 0.8273], ["O", 0.2743, 0.7387, 0.7434], ["P", 0.5098, 0.3579, 0.9523], ["O", 0.1718, 0.8763, 0.6343], ["O", 0.2445, 0.9821, 0.8766], ["P", 0.7173, 0.2983, 0.729], ["O", 0.3697, 0.5823, 0.7566], ["O", 0.462, 0.6733, 0.6771], ["O", 0.1811, 0.0186, 0.6779], ["O", 0.8381, 0.556, 0.8009], ["O", 0.681, 0.1122, 0.8284], ["O", 0.6345, 0.3428, 0.9615], ["O", 0.4817, 0.7934, 0.9186], ["Si", 0.6078, 0.7987, 0.6637], ["O", 0.8586, 0.8531, 0.8479], ["O", 0.6325, 0.8258, 0.9613], ["Si", 0.5081, 0.3599, 0.7526], ["Si", 0.371, 0.1917, 0.8019], ["O", 0.9996, 0.3151, 0.6748], ["P", 0.9964, 0.3337, 0.9522], ["Si", 0.1315, 0.4045, 0.6961], ["O", 0.4835, 0.1368, 0.8047], ["Si", 0.9204, 0.9843, 0.8703], ["O", 0.3485, 0.1769, 0.6327], ["O", 0.4814, 0.4305, 0.7256], ["O", 0.9353, 0.0975, 0.7524], ["O", 0.4363, 0.5443, 0.8995], ["O", 0.5109, 0.4879, 0.9639], ["O", 0.2563, 0.3721, 0.6925], ["P", 0.4414, 0.8033, 0.8412], ["O", 0.1294, 0.3307, 0.9617], ["O", 0.6121, 0.9452, 0.6713], ["O", 0.3761, 0.2616, 0.7721], ["O", 0.8465, 0.0751, 0.858], ["P", 0.0934, 0.9249, 0.6535], ["O", 0.9955, 0.5906, 0.9188], ["O", 0.9803, 0.9945, 0.9593], ["O", 0.4637, 0.9533, 0.6293], ["Si", 0.4785, 0.9658, 0.6629], ["O", 0.983, 0.7925, 0.6694], ["O", 0.8642, 0.1989, 0.9618], ["O", 0.1931, 0.5675, 0.6902]]}, "structure_after_r2scan": {"lattice_angstrom": [[9.567, 5.524, 0.0], [-9.567, 5.524, 0.0], [0.0, 0.0, 47.102]], "sites_fractional": [["Ga", 0.0004, 0.4991, 0.5949], ["Ga", 0.1687, 0.8384, 0.5958], ["Ga", 0.0035, 0.9997, 0.5972], ["Ga", 0.1659, 0.3325, 0.5934], ["Ga", 0.3341, 0.6712, 0.5979], ["Ga", 0.3368, 0.168, 0.5957], ["Ga", 0.5015, 0.5015, 0.5893], ["Ga", 0.6634, 0.8341, 0.5949], ["Ga", 0.5001, 0.9999, 0.5934], ["Ga", 0.6656, 0.3324, 0.5974], ["Ga", 0.8284, 0.6633, 0.5987], ["Ga", 0.8344, 0.1682, 0.5948], ["N", 0.1662, 0.6694, 0.583], ["N", 0.3331, 0.0015, 0.581], ["N", 0.1678, 0.1656, 0.5823], ["N", 0.3338, 0.5028, 0.5826], ["N", 0.4969, 0.8307, 0.5808], ["N", 0.5019, 0.3354, 0.581], ["N", 0.6687, 0.6681, 0.5817], ["N", 0.8363, 0.0003, 0.5833], ["N", 0.6694, 0.1694, 0.5818], ["N", 0.8325, 0.5003, 0.5836], ["N", 0.9958, 0.8297, 0.5834], ["N", 0.0004, 0.334, 0.58], ["Ga", 0.1668, 0.6674, 0.5413], ["Ga", 0.3331, 0.9999, 0.5403], ["Ga", 0.1667, 0.1657, 0.5408], ["Ga", 0.3324, 0.5011, 0.5402], ["Ga", 0.499, 0.8325, 0.5403], ["Ga", 0.5004, 0.3321, 0.5399], ["Ga", 0.669, 0.6683, 0.5401], ["Ga", 0.8344, 0.0004, 0.5412], ["Ga", 0.6674, 0.1676, 0.5406], ["Ga", 0.8329, 0.5002, 0.5416], ["Ga", 0.999, 0.8324, 0.5415], ["Ga", 0.9994, 0.3334, 0.5397], ["N", 0.0, 0.5, 0.5269], ["N", 0.1667, 0.8333, 0.5269], ["N", 0.0, 0.0, 0.5269], ["N", 0.1667, 0.3333, 0.5269], ["N", 0.3333, 0.6667, 0.5269], ["N", 0.3333, 0.1667, 0.5269], ["N", 0.5, 0.5, 0.5269], ["N", 0.6667, 0.8333, 0.5269], ["N", 0.5, 0.0, 0.5269], ["N", 0.6667, 0.3333, 0.5269], ["N", 0.8333, 0.6667, 0.5269], ["N", 0.8333, 0.1667, 0.5269], ["Ga", 0.0, 0.5, 0.4854], ["Ga", 0.1667, 0.8333, 0.4854], ["Ga", 0.0, 0.0, 0.4854], ["Ga", 0.1667, 0.3333, 0.4854], ["Ga", 0.3333, 0.6667, 0.4854], ["Ga", 0.3333, 0.1667, 0.4854], ["Ga", 0.5, 0.5, 0.4854], ["Ga", 0.6667, 0.8333, 0.4854], ["Ga", 0.5, 0.0, 0.4854], ["Ga", 0.6667, 0.3333, 0.4854], ["Ga", 0.8333, 0.6667, 0.4854], ["Ga", 0.8333, 0.1667, 0.4854], ["N", 0.1667, 0.6667, 0.4718], ["N", 0.3333, 1.0, 0.4718], ["N", 0.1667, 0.1667, 0.4718], ["N", 0.3333, 0.5, 0.4718], ["N", 0.5, 0.8333, 0.4718], ["N", 0.5, 0.3333, 0.4718], ["N", 0.6667, 0.6667, 0.4718], ["N", 0.8333, 1.0, 0.4718], ["N", 0.6667, 0.1667, 0.4718], ["N", 0.8333, 0.5, 0.4718], ["N", 0.0, 0.8333, 0.4718], ["N", 1.0, 0.3333, 0.4718], ["Ga", 0.1667, 0.6667, 0.4303], ["Ga", 0.3333, 1.0, 0.4303], ["Ga", 0.1667, 0.1667, 0.4303], ["Ga", 0.3333, 0.5, 0.4303], ["Ga", 0.5, 0.8333, 0.4303], ["Ga", 0.5, 0.3333, 0.4303], ["Ga", 0.6667, 0.6667, 0.4303], ["Ga", 0.8333, 1.0, 0.4303], ["Ga", 0.6667, 0.1667, 0.4303], ["Ga", 0.8333, 0.5, 0.4303], ["Ga", 0.0, 0.8333, 0.4303], ["Ga", 1.0, 0.3333, 0.4303], ["N", 0.0, 0.5, 0.4167], ["N", 0.1667, 0.8333, 0.4167], ["N", 0.0, 0.0, 0.4167], ["N", 0.1667, 0.3333, 0.4167], ["N", 0.3333, 0.6667, 0.4167], ["N", 0.3333, 0.1667, 0.4167], ["N", 0.5, 0.5, 0.4167], ["N", 0.6667, 0.8333, 0.4167], ["N", 0.5, 0.0, 0.4167], ["N", 0.6667, 0.3333, 0.4167], ["N", 0.8333, 0.6667, 0.4167], ["N", 0.8333, 0.1667, 0.4167], ["Ga", 0.0, 0.5, 0.3751], ["Ga", 0.1667, 0.8333, 0.3751], ["Ga", 0.0, 0.0, 0.3751], ["Ga", 0.1667, 0.3333, 0.3751], ["Ga", 0.3333, 0.6667, 0.3751], ["Ga", 0.3333, 0.1667, 0.3751], ["Ga", 0.5, 0.5, 0.3751], ["Ga", 0.6667, 0.8333, 0.3751], ["Ga", 0.5, 0.0, 0.3751], ["Ga", 0.6667, 0.3333, 0.3751], ["Ga", 0.8333, 0.6667, 0.3751], ["Ga", 0.8333, 0.1667, 0.3751], ["N", 0.1667, 0.6667, 0.3615], ["N", 0.3333, 1.0, 0.3615], ["N", 0.1667, 0.1667, 0.3615], ["N", 0.3333, 0.5, 0.3615], ["N", 0.5, 0.8333, 0.3615], ["N", 0.5, 0.3333, 0.3615], ["N", 0.6667, 0.6667, 0.3615], ["N", 0.8333, 1.0, 0.3615], ["N", 0.6667, 0.1667, 0.3615], ["N", 0.8333, 0.5, 0.3615], ["N", 0.0, 0.8333, 0.3615], ["N", 1.0, 0.3333, 0.3615], ["H", 0.3333, 1.0, 0.3399], ["H", 0.1667, 0.1667, 0.3399], ["H", 0.3333, 0.5, 0.3399], ["H", 0.5, 0.8333, 0.3399], ["H", 0.6667, 0.6667, 0.3399], ["H", 0.6667, 0.1667, 0.3399], ["H", 0.8333, 0.5, 0.3399], ["H", 0.0, 0.8333, 0.3399], ["H", 1.0, 0.3333, 0.3399], ["Ga", 0.9998, 0.4975, 0.0032], ["Ga", 0.1612, 0.8262, 0.9977], ["Ga", 0.9973, 0.9974, 0.9982], ["Ga", 0.1631, 0.332, 0.0003], ["Ga", 0.3325, 0.666, 0.0021], ["Ga", 0.3359, 0.1707, 0.9992], ["Ga", 0.501, 0.5021, 0.0032], ["Ga", 0.6659, 0.8333, 0.0004], ["Ga", 0.498, 0.9954, 0.9994], ["Ga", 0.6664, 0.3355, 0.0004], ["Ga", 0.8371, 0.6651, 0.9985], ["Ga", 0.835, 0.1681, 0.0003], ["N", 0.1671, 0.666, 0.0145], ["N", 0.3311, 0.9989, 0.011], ["N", 0.1663, 0.1651, 0.012], ["N", 0.3309, 0.4976, 0.0139], ["N", 0.5004, 0.8334, 0.0152], ["N", 0.4998, 0.3329, 0.0152], ["N", 0.6712, 0.6693, 0.0132], ["N", 0.8326, 1.0, 0.0129], ["N", 0.6643, 0.1653, 0.012], ["N", 0.8319, 0.4976, 0.0144], ["N", 0.0003, 0.8344, 0.0131], ["N", 0.9992, 0.3298, 0.016], ["Ga", 0.1669, 0.6673, 0.0554], ["Ga", 0.3325, 0.9994, 0.0539], ["Ga", 0.1663, 0.1661, 0.0543], ["Ga", 0.3322, 0.4993, 0.0554], ["Ga", 0.5005, 0.8338, 0.0557], ["Ga", 0.4999, 0.3326, 0.0558], ["Ga", 0.6687, 0.668, 0.0549], ["Ga", 0.8337, 0.0002, 0.0546], ["Ga", 0.6664, 0.1665, 0.0544], ["Ga", 0.8327, 0.4999, 0.0553], ["Ga", 0.0002, 0.8336, 0.0543], ["Ga", 1.0, 0.3327, 0.0561], ["N", 0.0, 0.5, 0.0687], ["N", 0.1667, 0.8333, 0.0687], ["N", 0.0, 0.0, 0.0687], ["N", 0.1667, 0.3333, 0.0687], ["N", 0.3333, 0.6667, 0.0687], ["N", 0.3333, 0.1667, 0.0687], ["N", 0.5, 0.5, 0.0687], ["N", 0.6667, 0.8333, 0.0687], ["N", 0.5, 0.0, 0.0687], ["N", 0.6667, 0.3333, 0.0687], ["N", 0.8333, 0.6667, 0.0687], ["N", 0.8333, 0.1667, 0.0687], ["Ga", 0.0, 0.5, 0.1103], ["Ga", 0.1667, 0.8333, 0.1103], ["Ga", 0.0, 0.0, 0.1103], ["Ga", 0.1667, 0.3333, 0.1103], ["Ga", 0.3333, 0.6667, 0.1103], ["Ga", 0.3333, 0.1667, 0.1103], ["Ga", 0.5, 0.5, 0.1103], ["Ga", 0.6667, 0.8333, 0.1103], ["Ga", 0.5, 0.0, 0.1103], ["Ga", 0.6667, 0.3333, 0.1103], ["Ga", 0.8333, 0.6667, 0.1103], ["Ga", 0.8333, 0.1667, 0.1103], ["N", 0.1667, 0.6667, 0.1239], ["N", 0.3333, 1.0, 0.1239], ["N", 0.1667, 0.1667, 0.1239], ["N", 0.3333, 0.5, 0.1239], ["N", 0.5, 0.8333, 0.1239], ["N", 0.5, 0.3333, 0.1239], ["N", 0.6667, 0.6667, 0.1239], ["N", 0.8333, 1.0, 0.1239], ["N", 0.6667, 0.1667, 0.1239], ["N", 0.8333, 0.5, 0.1239], ["N", 0.0, 0.8333, 0.1239], ["N", 1.0, 0.3333, 0.1239], ["Ga", 0.1667, 0.6667, 0.1654], ["Ga", 0.3333, 1.0, 0.1654], ["Ga", 0.1667, 0.1667, 0.1654], ["Ga", 0.3333, 0.5, 0.1654], ["Ga", 0.5, 0.8333, 0.1654], ["Ga", 0.5, 0.3333, 0.1654], ["Ga", 0.6667, 0.6667, 0.1654], ["Ga", 0.8333, 1.0, 0.1654], ["Ga", 0.6667, 0.1667, 0.1654], ["Ga", 0.8333, 0.5, 0.1654], ["Ga", 0.0, 0.8333, 0.1654], ["Ga", 1.0, 0.3333, 0.1654], ["N", 0.0, 0.5, 0.179], ["N", 0.1667, 0.8333, 0.179], ["N", 0.0, 0.0, 0.179], ["N", 0.1667, 0.3333, 0.179], ["N", 0.3333, 0.6667, 0.179], ["N", 0.3333, 0.1667, 0.179], ["N", 0.5, 0.5, 0.179], ["N", 0.6667, 0.8333, 0.179], ["N", 0.5, 0.0, 0.179], ["N", 0.6667, 0.3333, 0.179], ["N", 0.8333, 0.6667, 0.179], ["N", 0.8333, 0.1667, 0.179], ["Ga", 0.0, 0.5, 0.2206], ["Ga", 0.1667, 0.8333, 0.2206], ["Ga", 0.0, 0.0, 0.2206], ["Ga", 0.1667, 0.3333, 0.2206], ["Ga", 0.3333, 0.6667, 0.2206], ["Ga", 0.3333, 0.1667, 0.2206], ["Ga", 0.5, 0.5, 0.2206], ["Ga", 0.6667, 0.8333, 0.2206], ["Ga", 0.5, 0.0, 0.2206], ["Ga", 0.6667, 0.3333, 0.2206], ["Ga", 0.8333, 0.6667, 0.2206], ["Ga", 0.8333, 0.1667, 0.2206], ["N", 0.1667, 0.6667, 0.2341], ["N", 0.3333, 1.0, 0.2341], ["N", 0.1667, 0.1667, 0.2341], ["N", 0.3333, 0.5, 0.2341], ["N", 0.5, 0.8333, 0.2341], ["N", 0.5, 0.3333, 0.2341], ["N", 0.6667, 0.6667, 0.2341], ["N", 0.8333, 1.0, 0.2341], ["N", 0.6667, 0.1667, 0.2341], ["N", 0.8333, 0.5, 0.2341], ["N", 0.0, 0.8333, 0.2341], ["N", 1.0, 0.3333, 0.2341], ["H", 0.3333, 1.0, 0.2558], ["H", 0.1667, 0.1667, 0.2558], ["H", 0.3333, 0.5, 0.2558], ["H", 0.5, 0.8333, 0.2558], ["H", 0.6667, 0.6667, 0.2558], ["H", 0.6667, 0.1667, 0.2558], ["H", 0.8333, 0.5, 0.2558], ["H", 0.0, 0.8333, 0.2558], ["H", 1.0, 0.3333, 0.2558], ["P", 0.5596, 0.5304, 0.9013], ["Si", 0.5289, 0.1111, 0.8376], ["O", 0.3798, 0.7158, 0.8676], ["O", 0.7554, 0.8007, 0.6772], ["P", 0.2057, 0.0899, 0.8863], ["Si", 0.1798, 0.0401, 0.7155], ["O", 0.8216, 0.6846, 0.7533], ["O", 0.3624, 0.8492, 0.6753], ["O", 0.1358, 0.7793, 0.9607], ["Si", 0.4964, 0.2461, 0.6536], ["O", 0.7379, 0.2818, 0.7011], ["Si", 0.9947, 0.7016, 0.9411], ["O", 0.6075, 0.8806, 0.8493], ["O", 0.1474, 0.0931, 0.9161], ["O", 0.0198, 0.4735, 0.8689], ["O", 0.123, 0.5499, 0.7829], ["O", 0.2372, 0.9214, 0.7227], ["O", 0.4918, 0.9526, 0.9602], ["Si", 0.8333, 0.8606, 0.8128], ["O", 0.9947, 0.3522, 0.9198], ["P", 0.8981, 0.0119, 0.7275], ["O", 0.0651, 0.3833, 0.7269], ["O", 0.3179, 0.2471, 0.8808], ["O", 0.8842, 0.9603, 0.9037], ["O", 0.0339, 0.9954, 0.6366], ["O", 0.4959, 0.1259, 0.6741], ["O", 0.5345, 0.2199, 0.8608], ["O", 0.3, 0.6515, 0.6355], ["O", 0.9698, 0.9171, 0.7943], ["Si", 0.8639, 0.6164, 0.7273], ["O", 0.312, 0.1956, 0.7154], ["O", 0.2254, 0.0589, 0.8055], ["O", 0.1383, 0.3337, 0.6319], ["O", 0.7786, 0.9785, 0.81], ["P", 0.495, 0.8199, 0.9517], ["O", 0.8582, 0.6452, 0.9614], ["O", 0.5166, 0.3888, 0.9193], ["O", 0.5551, 0.4688, 0.8708], ["O", 0.6237, 0.4836, 0.7773], ["Si", 0.9945, 0.9617, 0.9279], ["O", 0.5872, 0.2653, 0.7453], ["O", 0.2163, 0.591, 0.911], ["Si", 0.3376, 0.695, 0.6681], ["O", 0.0135, 0.0022, 0.7099], ["O", 0.9994, 0.824, 0.921], ["Si", 0.1194, 0.9675, 0.7807], ["O", 0.0002, 0.4662, 0.9653], ["O", 0.3728, 0.2245, 0.96], ["O", 0.8033, 0.2448, 0.7504], ["O", 0.8014, 0.609, 0.6966], ["O", 0.1485, 0.0426, 0.7513], ["P", 0.2533, 0.6121, 0.7673], ["P", 0.7656, 0.6172, 0.7837], ["O", 0.3695, 0.6868, 0.9635], ["O", 0.6899, 0.6539, 0.9086], ["P", 0.169, 0.7974, 0.7426], ["O", 0.4294, 0.9489, 0.8476], ["O", 0.6376, 0.325, 0.635], ["O", 0.084, 0.0692, 0.865], ["O", 0.7167, 0.7158, 0.7983], ["Si", 0.3703, 0.6599, 0.9007], ["O", 0.8735, 0.194, 0.6338], ["O", 0.4834, 0.3592, 0.6744], ["Si", 0.8241, 0.7073, 0.6684], ["O", 0.8698, 0.1166, 0.709], ["O", 0.4021, 0.757, 0.8139], ["Si", 0.4536, 0.3097, 0.8603], ["O", 0.9942, 0.4574, 0.6335], ["O", 0.7888, 0.6422, 0.6371], ["O", 0.7791, 0.8816, 0.7367], ["O", 0.6319, 0.8035, 0.6317], ["O", 0.0356, 0.6884, 0.7277], ["O", 0.1382, 0.8293, 0.7727], ["Si", 0.93, 0.2342, 0.7348], ["P", 0.0046, 0.3295, 0.6427], ["O", 0.8189, 0.4647, 0.7397], ["Si", 0.0474, 0.5051, 0.9006], ["P", 0.7316, 0.0189, 0.8373], ["Si", 0.3913, 0.3485, 0.7015], ["O", 0.4014, 0.3083, 0.8283], ["O", 0.2712, 0.739, 0.7466], ["P", 0.5078, 0.3601, 0.9524], ["O", 0.1817, 0.8803, 0.6344], ["O", 0.2578, 0.9946, 0.8808], ["P", 0.7311, 0.3079, 0.7311], ["O", 0.3637, 0.5817, 0.7611], ["O", 0.4795, 0.692, 0.6767], ["O", 0.1967, 0.0236, 0.6784], ["O", 0.8641, 0.599, 0.801], ["O", 0.6838, 0.1243, 0.832], ["O", 0.6337, 0.3467, 0.9613], ["O", 0.4811, 0.8009, 0.9186], ["Si", 0.6288, 0.8204, 0.6652], ["O", 0.8533, 0.8555, 0.8469], ["O", 0.6335, 0.8317, 0.9612], ["Si", 0.5221, 0.3668, 0.7544], ["Si", 0.3748, 0.1986, 0.8032], ["O", 0.0198, 0.3328, 0.6752], ["P", 0.9973, 0.3377, 0.9519], ["Si", 0.1502, 0.427, 0.6967], ["O", 0.4882, 0.1458, 0.8073], ["Si", 0.9175, 0.9809, 0.8707], ["O", 0.3597, 0.1858, 0.6333], ["O", 0.4987, 0.44, 0.7273], ["O", 0.9685, 0.1299, 0.7527], ["O", 0.4267, 0.5475, 0.9014], ["O", 0.507, 0.4886, 0.9642], ["O", 0.273, 0.3905, 0.6954], ["P", 0.4398, 0.8145, 0.8424], ["O", 0.129, 0.3324, 0.9615], ["O", 0.6316, 0.9645, 0.6744], ["O", 0.3872, 0.2689, 0.773], ["O", 0.8474, 0.0772, 0.8594], ["P", 0.1064, 0.9315, 0.6541], ["O", 0.9847, 0.5877, 0.9186], ["O", 0.9738, 0.9912, 0.9598], ["O", 0.5069, 0.9926, 0.6305], ["Si", 0.5031, 0.9897, 0.6641], ["O", 0.9943, 0.8008, 0.6702], ["O", 0.8643, 0.2029, 0.9615], ["O", 0.2117, 0.5883, 0.6894]]}, "definitions": "The barrier for holes is the channel's valence edge less the insulator's, and that for electrons is the insulator's conduction edge less the channel's. By our own rule, the glass's valence edge passes over one filled level for every 20 anions, which in oxides usually puts it 0.2 to 0.7 eV under the highest, and with nitrogen can put it further. Its conduction edge passes over up to as many empty levels that are spread over fewer than ten atoms.", "run_times": ["r²SCAN and HSE06 on the channel's crystal (4 atoms): 11 s on 16 vCPUs (Intel Xeon).", "melt, quench and vibrations of the glass with PET-MAD, 6 runs (112 atoms): 1,747 to 2,928 s each on 4 vCPUs (AMD EPYC).", "r²SCAN relaxation of the glass in the DFT code, 6 runs (112 atoms): 203 to 771 s each on 16 vCPUs (AMD EPYC, Intel Xeon).", "levels of the glass in the DFT code, once with HSE06 and twice with dielectric-dependent PBE0, 6 runs (112 atoms): 220 to 717 s each on 16 vCPUs (AMD EPYC, Intel Xeon).", "melt and quench of the insulator on the channel with PET-MAD, 10 runs (289 atoms): 1,293 to 3,683 s each on 16 vCPUs (AMD EPYC).", "r²SCAN relaxation of the stack in the DFT code, 10 runs (379 atoms): 334 to 2,213 s each on 16 vCPUs (AMD EPYC, Intel Xeon)."]}